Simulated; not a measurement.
{"formula": "V2AlC", "space_group": "P6_3/mmc", "property": "dilute substitutional solute", "of": {"solute": "Cu"}, "method": {"name": "r²SCAN supercell, relaxed in a fixed cell and corrected for its strain", "program": "dft", "known_error": "In pure non-magnetic metals, plain r²SCAN missed 22 measured heats of solution by 0.13 eV on average and up to 0.5, 32 changes of volume by 0.6 Å³ and up to 3.8, with transition metals' the worst, and 18 bindings with a vacancy by 0.07 eV and up to 0.2, and all three heats at saturation were 0.3 to 0.7 eV too high; no compound was checked."}, "notes": ["One atom of Cu took the place of one of Al or V or C in a supercell of 96 atoms that repeats every 10.0 Å, and the atoms were relaxed in the fixed cell. Each of three unlike sites was calculated.", "No site between the atoms was calculated. Each relaxation kept its starting symmetry, so a lower form with less would have been missed. Zero-point motion and the entropy of vibrations are left out."], "values": {"replaces": "Al", "heat_of_solution_from_its_element_eV": 0.32, "chemical_potential_of_the_replaced_atom_for_that_heat_from_its_element_eV": -0.67, "heat_of_solution_at_saturation_eV": 0.37, "change_of_volume_Å3_per_solute_atom": -1.7}, "structure": {"cell": {"a": 2.885, "c": 13.116}, "sites": [["V", "4f", "1/3", "2/3", 0.5856], ["Al", "2c", "1/3", "2/3", 0.25], ["C", "2a", 0, 0, 0]], "relaxed_in": "r²SCAN", "starting_structure": "a calculated one from the Materials Project"}, "ground_state": {"method": "r²SCAN", "program": "dft", "energy_above_hull_meV_per_atom": 0, "magnetic_order": "none"}, "notes_on_the_results": {"notes": ["Its heat of solution on Al is 0.32 eV, counted from fcc Cu (space group Fm-3m). That is for the growth of the host that favours the solute most, with a chemical potential, counted from the element at 0 K, of −0.67 eV for Al, in equilibrium with solid V₂C from the Materials Project. It would be 1.58 eV on V and 4.30 eV on C, in the growth that favours each. So those differences aren't site preferences. In a growth in which the host is poorest in Al, the Cu prefers the site of Al to that of V by 1.98 eV. In a growth in which the host is poorest in V, the Cu prefers the site of Al to that of V by 0.75 eV. In a growth in which the host is poorest in C, the Cu prefers the site of Al to that of V by 1.57 eV. At saturation the heat on Al is 0.37 eV, with chemical potentials, counted from the elements at 0 K, of −0.04 eV for Cu and −0.67 eV for Al, in equilibrium with solid Cu₁₀Al₃ (structure by analogy) and solid V₂C from the Materials Project. That heat depends on how stable solid Cu₁₀Al₃ really is, for which only a predicted structure was used. The higher that is, the less dissolves.", "Relaxing moves the nearest atoms: 6 V by 0.01 Å outwards on average; 6 Al by 0.08 Å inwards on average. By the cell's stress and the host's bulk modulus, each atom of Cu would shrink the crystal by 1.7 Å³, or 14% of a mean atom's volume. The Cu has next to no moment."]}, "run_times": {"this_property": ["Choice of a supercell: 2 s on 16 vCPUs (Intel Xeon).", "r²SCAN single point, 3 runs (8 atoms, 2,160 k-points): 7 to 13 s each on 4 vCPUs, summing to 32 s.", "r²SCAN single point, 6 runs (96 atoms): from 50 s (18 k-points, spin-polarised) to 2.9 min (180 k-points) on 16 vCPUs (AMD EPYC), summing to 11 min.", "r²SCAN relaxation in a fixed cell, 6 runs (96 atoms, 18 k-points): from 35 s to 82 s (both of those: 4 steps) on 16 vCPUs (AMD EPYC), summing to 5.8 min.", "Together these used 4.5 vCPU-hours.", "Its runs, timed or not, include those on the perfect crystal, but not any shared ones behind its elements' energies and its competing phases."]}}